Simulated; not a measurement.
{"defect": "O in place of N", "place": "4.4 Å inside the electrode from interface 1", "stack": "amorphous HfO₂ between TaN(001) electrodes with 4.8 more O per nm²", "series": ["O in place of N, in a stack of amorphous HfO₂ between TaN(001) electrodes with 4.8 more O per nm², by its depth"], "model": "The clean cell has 313 atoms and an area of 126 Å², with sides of 11.2 and 11.2 Å. It repeats the electrode and the oxide with no vacuum, so it's a shorted capacitor with two interfaces, whose outer planes of metal are 19.8 Å apart. The electrode is 5 atomic planes of stoichiometric rock-salt TaN(001). It has r²SCAN's lattice. The oxide has 6 O atoms beyond its formula for each interface. So thin a glass lies partly in layers along the electrodes. The learned potential PET-MAD melted the oxide and cooled it over 19 ps to its bulk's density, with springs that kept the electrode whole and the layers from mixing. r²SCAN took the lowest of 3 such stacks, tried 14 local disturbances on it (none of the last round lowered it by over 0.06 eV), and relaxed its atoms and period. It is one model, and a real interface has many structures. A barrier comes from a straight line through the oxide's inner potentials, extended towards the metal, though in a glass they can bend. ", "method": "Plane-wave PAW DFT, with waves that fade out about a cutoff of 510 eV and end at 561, a shifted 2×2×1 k-mesh and 0.2 eV of Gaussian smearing, extrapolated to none. The meta-GGA r²SCAN relaxed all the atoms. The screened hybrid HSE06, the meta-GGA LAK and the GGA PBEsol are single points on its structures. Each functional's last run had a search for lower electronic states, and a free spin unless a note says otherwise. A hybrid gives the oxide the widest gap of these, and is the least suited to the metal. The learned potential PET-MAD relaxed 11 starts at this site. r²SCAN relaxed 2 of the resulting forms. Before r²SCAN's lowest form was chosen, another learned potential relaxed 64 distortions of the best so far, which gave no new form to try. The lattice is the clean stack's. Every formation energy includes r²SCAN's step to a 4×4×1 mesh, which is +0.03 eV. The oxide's band edges are its bulk's in the same functional, lined up by the potential at its inner atoms. A glass's lie in the tails of its bands. The cell is neutral, so any charge on the defect comes from the electrodes, whose Fermi level sets it. Every value is for this cell's 8.0 × 10¹³ defects per cm², with no correction to a lone defect. Inside the oxide that density favours smaller charges, lowers a positive defect's levels and raises a negative one's. No value has vibrations or temperature.", "known_errors": "Against 10 measured barriers for electrons, in stacks with stoichiometric interfaces, HSE06 was 1.34 eV off on average (42% of their size), mostly too low. That failed our check, as it did no better between like cases than predicting no change. Against 8 measured barriers for electrons, in stacks with oxidised interfaces, HSE06 was 0.80 eV off on average (25% of their size), mostly too low. That failed our check, as it did no better between like cases than predicting no change. A defect's shift of the barrier had the measured sign in 9 of 9 cases in HSE06, as a median over sites, though 7 of those medians were under 0.1 eV. No formation energy or size of a shift was checked. Where this model's barriers differ from a real gate's, a defect inside the oxide can take another charge there, and its energy differs by about its charge times that. In r²SCAN, doubling the cell's area (at one k-point) lowered the formation energies of charged defects inside the oxide by 0.07 to 0.21 eV in HfO₂ (four cases, averaging 3.5% of their mean size) and by 0.4 to 0.5 eV in SiO₂ (three, 23%). It moved two in amorphous Al₂O₃ by −0.1 and +0.7 eV, the second of which had rebuilt the small cell's glass, and two at an interface by up to 0.06 eV. A harder search, from other random starts, agreed within 0.02 eV in 22 of 23 sampled cases, and lowered one O vacancy in a glass by 1.4 eV (23%). Both used only PET-MAD. Further starts from another learned potential lowered 5 of 50 cases by over 0.1 eV, by a median of 0.4 eV (19%) and up to 4.8, and the method says whether this case had those. No search annealed, so a lower form can still be missed, above all in a glass.", "conventions": "A formation energy exchanges atoms with O₂ molecules and N₂ molecules. Edges and peaks count from the Fermi level, and the near atoms' places from the defect, with z rising through the oxide from interface 1 to 2. The barrier runs from the Fermi level to the oxide's conduction edge. The bands' shift fades towards a far electrode because the two are shorted. The barrier's shift follows that of the bands back to the nearer interface, and a positive one raises the electrode's effective work function.", "the_site_in_the_clean_stack_in_r²SCAN": [{"atom": "N68", "bonds_angstrom": ["Ta 2.14", "Ta 2.18", "Ta 2.20", "Ta 2.22", "Ta 2.25", "Ta 2.28"], "bader_charge": -1.85}], "formation_energy_eV": {"HSE06": -0.98, "LAK": -1.41, "r²SCAN": -1.15, "PBEsol": -0.75}, "electron_barrier_of_the_clean_interface_eV": {"HSE06": 1.71, "LAK": 1.32, "r²SCAN": 1.32, "PBEsol": 1.1}, "shift_of_that_barrier_eV": {"HSE06": 0.01, "LAK": 0.0, "r²SCAN": 0.0, "PBEsol": 0.0}, "agreement_of_the_functionals": {"formation_energy": "the same sign in all, with a spread of 0.66 eV, or 62% of its mean size", "shift_of_the_barrier": "within 0.02 eV of zero in all, with a spread of 0.01 eV"}, "relaxed_structure": {"r²SCAN": {"bonds_angstrom": {"O314": {"Ta48": 2.33, "Ta58": 2.33, "Ta76": 2.34, "Ta100": 2.36, "Ta72": 2.38, "Ta71": 2.4}}, "broken_bonds_angstrom": {"N28–Ta58": 2.84}, "largest_move_of_a_host_atom_angstrom": {"within 5 Å": 0.54, "beyond": 0.18}, "near_atoms_angstrom": {"O314": [0.0, 0.0, 0.0], "Ta48": [0.07, -0.27, -2.31], "Ta58": [0.49, -2.27, -0.21], "Ta76": [-2.21, -0.71, -0.29], "Ta100": [-0.1, -0.1, 2.35], "Ta72": [-0.58, 2.31, -0.07], "Ta71": [2.37, 0.38, 0.0], "N69": [-2.51, 1.48, -0.13], "N98": [-2.17, -0.51, 1.92], "N90": [-0.31, 2.08, 2.08], "N89": [2.08, 0.28, 2.1], "N80": [0.51, -2.15, 1.99], "N60": [1.67, 2.48, -0.2], "N38": [-0.43, 2.0, -2.2], "N37": [2.22, 0.31, -2.21], "N53": [2.61, -1.85, -0.13], "N56": [-1.65, -2.76, 0.08]}}}, "other_minima_without_the_electronic_search": {"r²SCAN": [{"eV_higher": 0.31, "bonded_to": "six Ta"}]}, "electrons": {"HSE06": {"oxide_edges_nearest_the_defect_in_the_clean_stack_eV": {"valence": -3.84, "conduction": 1.71}, "bader_charges": {"O314": -1.45, "Ta48": 1.67, "Ta58": 1.62, "Ta76": 1.9, "Ta100": 1.88, "Ta72": 2.07, "Ta71": 1.92}, "their_changes_from_the_clean_stack": {"Ta48": -0.07, "Ta58": -0.04, "Ta76": -0.13, "Ta100": 0.07, "Ta72": -0.03, "Ta71": -0.12}, "spin_on_the_near_atoms_muB": 0.0, "shift_of_the_oxide's_bands_eV_by_distance_from_that_interface": {"4 Å": 0.02, "7 Å": 0.01, "10 Å": 0.0, "13 Å": 0.01, "16 Å": 0.01}}, "LAK": {"oxide_edges_nearest_the_defect_in_the_clean_stack_eV": {"valence": -3.26, "conduction": 1.32}, "bader_charges": {"O314": -1.46, "Ta48": 1.73, "Ta58": 1.66, "Ta76": 1.96, "Ta100": 1.93, "Ta72": 2.12, "Ta71": 1.98}, "their_changes_from_the_clean_stack": {"Ta48": -0.09, "Ta58": -0.07, "Ta76": -0.13, "Ta100": 0.06, "Ta72": -0.05, "Ta71": -0.14}, "spin_on_the_near_atoms_muB": 0.0, "shift_of_the_oxide's_bands_eV_by_distance_from_that_interface": {"4 Å": 0.02, "7 Å": 0.01, "10 Å": 0.0, "13 Å": 0.01, "16 Å": 0.02}}, "r²SCAN": {"oxide_edges_nearest_the_defect_in_the_clean_stack_eV": {"valence": -3.12, "conduction": 1.32}, "bader_charges": {"O314": -1.43, "Ta48": 1.66, "Ta58": 1.59, "Ta76": 1.88, "Ta100": 1.85, "Ta72": 2.03, "Ta71": 1.89}, "their_changes_from_the_clean_stack": {"Ta48": -0.07, "Ta58": -0.06, "Ta76": -0.12, "Ta100": 0.06, "Ta72": -0.03, "Ta71": -0.12}, "spin_on_the_near_atoms_muB": 0.0, "shift_of_the_oxide's_bands_eV_by_distance_from_that_interface": {"4 Å": 0.02, "7 Å": 0.01, "10 Å": 0.01, "13 Å": 0.01, "16 Å": 0.02}}, "PBEsol": {"oxide_edges_nearest_the_defect_in_the_clean_stack_eV": {"valence": -2.79, "conduction": 1.1}, "bader_charges": {"O314": -1.37, "Ta48": 1.58, "Ta58": 1.51, "Ta76": 1.78, "Ta100": 1.76, "Ta72": 1.92, "Ta71": 1.8}, "their_changes_from_the_clean_stack": {"Ta48": -0.06, "Ta58": -0.07, "Ta76": -0.1, "Ta100": 0.06, "Ta72": -0.02, "Ta71": -0.1}, "spin_on_the_near_atoms_muB": 0.0, "shift_of_the_oxide's_bands_eV_by_distance_from_that_interface": {"4 Å": 0.02, "7 Å": 0.01, "10 Å": 0.01, "13 Å": 0.01, "16 Å": 0.02}}}, "run_times": ["search of the defect's forms with the learned potential PET-MAD (313 atoms): 408 s on 16 vCPUs (AMD EPYC).", "relaxation with r²SCAN, 3 runs (313 atoms): 172 to 1,104 s each on 32 vCPUs (AMD EPYC).", "single point with r²SCAN, 4 runs (313 atoms): 462 to 2,388 s each on 32 vCPUs (AMD EPYC, Intel Xeon).", "relaxations with a learned potential, and not DFT (313 atoms): 13 s on one shared H100.", "single point with HSE06, 2 runs (313 atoms): 318 to 378 s each on one H200.", "single point with LAK, 2 runs (313 atoms): 1,444 to 3,982 s each on 32 vCPUs (AMD EPYC).", "single point with PBEsol, 2 runs (313 atoms): 758 to 2,177 s each on 32 vCPUs (AMD EPYC)."]}